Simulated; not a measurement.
{"formula": "RbTlGeS3", "space_group": "C2/m", "property": "band gap", "method": {"name": "HSE06, without phonons or spin–orbit coupling, but for the values that name the coupling", "program": "dft", "known_error": "In our tests on 150 semiconductors to which it gave 1 to 4 eV, HSE06 missed the measured gap by 0.3 eV on average, and was up to about 1 eV too narrow in ionic ones."}, "notes": ["HSE06's band edges were sought on its k-mesh, at points where the ground state's bands lie at or near their edges, and where its own levels pointed to a narrower gap. So a place that symmetry doesn't fix is usually taken from those bands, and is only rough.", "The change that spin–orbit coupling makes to the gap is from HSE06 made self-consistent with it.", "Coordinates of k are in the reciprocal axes of the conventional cell."], "structure": {"cell": {"a": 12.91, "b": 6.743, "c": 9.463, "beta": 124.53}, "sites": [["Rb", "4i", 0.2035, 0, 0.8264], ["Tl", "4i", 0.4013, 0, 0.6124], ["Ge", "4i", 0.1169, 0, 0.1886], ["S", "4g", 0, 0.2481, 0], ["S", "4i", 0.1108, 0, 0.4125], ["S", "4i", 0.3055, 0, 0.2444]], "relaxed_in": "r²SCAN+rVV10", "starting_structure": "a calculated one, made by putting other elements into a structure from the Materials Project or the Crystallography Open Database and relaxing it with the learned potential PET-OMat"}, "values": {"band_gap_eV": 2.55, "gap_type": "indirect", "valence_top_at": "zone-boundary point k = (0.5, 0.5, 0)", "conduction_bottom_at": "near k = (0, 0, 0.33)", "least_direct_gap_eV": 2.96, "least_direct_gap_at": "zone-boundary point k = (0, 0, 0.5)", "band_gap_with_spin_orbit_eV": 2.51, "least_direct_gap_with_spin_orbit_eV": 2.92}, "ground_state": {"method": "r²SCAN+rVV10", "program": "dft", "energy_above_hull_meV_per_atom": 0, "band_gap_eV": 2.05, "band_gap_with_spin_orbit_eV": 2.02, "magnetic_order": "none"}, "run_times": {"this_property": ["HSE06 single point with band energies, 2 runs (12 atoms, bands at 3 k-points): 13 s (16 k-points) and 17 s (36 k-points) on 16 vCPUs (AMD EPYC).", "HSE06+SOC single point with band energies (12 atoms, 16 k-points, bands at 3 k-points): 2.2 min on 16 vCPUs (Intel Xeon).", "Together these used 43 vCPU-minutes."]}}